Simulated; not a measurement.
{"formula": "Cu2InGaS4", "space_group": "I-4", "property": "point defect", "of": {"defect": "Cu vacancy", "site": ["Cu", "2a", 0, 0, 0]}, "method": {"name": "r²SCAN supercell at one k-point, searched from several starting structures in PBEsol, corrected for its size, and set against HSE06's band edges", "program": "VASP 6.6.1, with our DFT code for the band edges and the permittivity, and pydefect 0.10.1 for the correction", "known_error": "This sort of defect wasn't checked systematically, but donors' levels deeper than 0.1 eV were 0.4 eV from measured ones on average, and anion vacancies' 0.6 eV; formation energies were 0.5 eV off for Schottky and Frenkel pairs, nearly all in halides, and a like calculation of neutral oxygen vacancies was 0.8 eV off."}, "notes": ["The remaining notes are on the crystal's structure and ground state.", "r²SCAN puts Cu's and Ag's filled d levels too high, so such a compound's gap is typically 0.6 to 1.1 eV too narrow, and can close."], "structure": {"cell": {"a": 5.416, "c": 10.839}, "sites": [["Cu", "2a", 0, 0, 0], ["Cu", "2c", 0, 0.5, 0.25], ["In", "2b", 0, 0, 0.5], ["Ga", "2d", 0, 0.5, 0.75], ["S", "8g", 0.2342, 0.2363, 0.8685]], "relaxed_in": "r²SCAN", "starting_structure": "a calculated one from the Open Quantum Materials Database"}, "values": {"host_band_gap_eV": 1.67, "stable_charges": [0, -1], "transition_levels": [{"charges": "0/-1", "above_valence_band_eV": 0.08, "below_conduction_band_eV": 1.59, "kind": "shallow acceptor"}], "formation_energy_with_fermi_level_at_valence_band_top_eV": {"0": 0.81, "-1": 0.89}, "formation_energy_with_fermi_level_in_mid_gap_eV": 0.06, "growth_for_these_energies": {"favours_the_defect": "most", "chemical_potentials_from_elements_at_0_K_eV": {"Cu": -0.58}, "in_equilibrium_with": ["solid CuGaS₂ from the Materials Project", "solid Cu₂GaS₃ from Alexandria", "solid CuIn₅S₈ from the Materials Project"]}, "opposite_growth": {"chemical_potentials_from_elements_at_0_K_eV": {"Cu": 0.0}, "in_equilibrium_with": ["elemental Cu"], "adds_to_formation_energy_eV": 0.58}}, "ground_state": {"method": "r²SCAN", "program": "our DFT code", "energy_above_hull_meV_per_atom": 4, "magnetic_order": "none"}, "notes_on_the_results": {"notes": ["Charges from +1 to −1 were calculated, in a supercell of 48 atoms whose images lie 10.1 Å apart. There, at one mean-value k-point, away from Γ, VASP relaxed seven defect structures with PBEsol, and then, with r²SCAN, the best at each charge that the defect held. A relaxation stops, often at its first step in the second functional, once it is predicted to gain under 4 meV more in the first or 8 meV in the second, and that gain is counted. One that runs out of steps may have up to 50 meV left. The size correction (after Kumagai and Oba) uses a static permittivity of 10.3 to 10.9 by axis. Of two sites it is on the one that is lowest at a charge of −1, by 0.00 eV in PBEsol. Its other charges were started only there, and on another site its levels may differ.", "Aligned by the mean electrostatic potential, HSE06's valence-band top lies 0.71 eV below r²SCAN's, and its conduction-band bottom 0.15 eV above r²SCAN's, whose gap is 0.81 eV with the supercell's settings. Unless it is said below, a deep level stays put while those edges move, so its depth changes by that edge's shift.", "The level (0/−1) is shallow: no deeper state of its hole was found by a search that began in PBEsol, and a hydrogen-like model with a calculated band mass of 0.64 free-electron masses binds it by roughly 0.079 eV.", "At a charge of −1, its 4 nearest S (at first 2.30 Å away) move about 0.05 Å inwards.", "These energies put the crystal 4 meV per atom above its competing phases of other formulas, which is within the functional's error, so it is taken as level with them, which narrows the chemical potentials' range or fixes them.", "With the Fermi level less than 0.78 eV below the conduction-band bottom its energy is below zero, so it would form until it had pushed the Fermi level back."]}, "run_times": {"this_property": ["Our DFT code, r²SCAN single point (8 atoms, 75 k-points): 11 s on 4 vCPUs (AMD EPYC).", "Our DFT code, HSE06 single point (8 atoms, 5×5×5 k-mesh): 37 s on 16 vCPUs (AMD EPYC).", "Our DFT code, r²SCAN single point with band energies (8 atoms, 128 k-points, bands at 4 k-points): 14 s on 4 vCPUs (AMD EPYC).", "Our DFT code, r²SCAN DFPT Γ-point phonons, permittivity and Born charges with their ground state (8 atoms, 245 k-points, further k-points of its own for the field's response): 67 s on 16 vCPUs (AMD EPYC).", "pydefect, finite-size charge corrections, 6 runs: 2 to 4 s each on 4 vCPUs (AMD EPYC), summing to 19 s.", "Its runs, timed or not, include those on the perfect crystal, and any on an element, but not those behind its hull of competing phases."]}}